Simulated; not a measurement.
{"formula": "Ca3N2", "space_group": "R-3c", "property": "band gap under pressure", "method": {"name": "r²SCAN, from cells of slightly less and more volume with the shape and atoms relaxed, at 0 K", "program": "dft", "known_error": "In our tests of r²SCAN on nine mostly stiff crystals without moments, the gap's dE/d ln V was on average 1.0 eV from the measured one and its dE/dP 7 meV per GPa, though a soft crystal's error per GPa can be many times that."}, "notes": ["The remaining notes are on the crystal's structure and ground state.", "A real form can lie above another if it is made at high pressure or temperature. DFT can also misrank two forms, as r²SCAN puts rutile above anatase, and hcp Co above bcc.", "The gap in r²SCAN is typically 20 to 30% too narrow, by our tests."], "caution": "The crystal's structure or ground state is in some doubt; see the notes after the results.", "structure": {"cell": {"a": 6.162, "c": 16.507}, "sites": [["Ca", "18e", 0.2991, 0, 0.25], ["N", "12c", 0, 0, 0.1461]], "relaxed_in": "r²SCAN", "starting_structure": "a calculated one from the Materials Project"}, "values": {"gap_slope_with_pressure_meV_per_GPa": 37.5, "gap_slope_with_log_volume_eV": -2.87, "least_direct_gap_slope_with_log_volume_eV": -3.16, "hydrostatic_bulk_modulus_GPa": 76.6}, "ground_state": {"method": "r²SCAN", "program": "dft", "energy_above_hull_meV_per_atom": 17, "band_gap_eV": 1.22, "magnetic_order": "none"}, "notes_on_the_results": {"notes": ["With 2% less and more volume (steps of 0.02 in ln V), and the shape and atoms relaxed, the pressure changes by +1.59 and −1.47 GPa, which is a bulk modulus of 76.6 GPa. Each 1% of volume changes a by 0.29% and c by 0.41%.", "The r²SCAN gap changes by +58 meV when squeezed and by −57 meV when stretched, so dE/d ln V is −2.87 eV and dE/dP is 37.5 meV per GPa.", "The least direct gap changes by +61 meV when squeezed and by −65 meV when stretched, so its dE/d ln V is −3.16 eV and its dE/dP is 41.2 meV per GPa.", "The remaining notes are on the crystal's structure and ground state.", "The crystal lies 17 meV per atom above another structure of this formula, one from the Materials Project in space group Ia-3."]}, "run_times": {"this_property": ["r²SCAN relaxation in a fixed cell, 5 runs (10 atoms, 6×6×6 k-mesh): from 5 s (2 steps) to 7 s (1 step) on 16 vCPUs (AMD EPYC), summing to 30 s.", "r²SCAN single point with band energies, 3 runs (10 atoms, 4×4×4 k-mesh, bands at 28 k-points): 8 to 9 s each on 4 vCPUs (AMD EPYC), summing to 26 s.", "Together these used 9.7 vCPU-minutes."]}}